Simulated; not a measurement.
{"title": "NH₂N(CH₃)₂(g) → NH₂* + N(CH₃)₂*, at two bonded surface atoms (bare Ga and bare N) on GaN(11-20)", "sort": "dissociative adsorption", "process": "epitaxy on GaN from the vapour, or its doping, pretreatment or contamination", "equation": "NH₂N(CH₃)₂(g) → NH₂* + N(CH₃)₂*", "surface": "GaN(11-20): the unreconstructed a-plane. It is clean. The site is two bonded surface atoms (Ga and N), which are bare. In the equation, * marks a group on the surface.", "molecules": ["1,1-dimethylhydrazine"], "series": [{"series": "dissociative adsorption, as the reaction changes (crystal: GaN; face: (11-20); cover of the other sites: none; at two bonded surface atoms (bare Ga and bare N))", "what_changes": "the reaction", "here": "NH₂N(CH₃)₂(g) → NH₂* + N(CH₃)₂*"}, {"series": "dissociative adsorption, as the face changes (reaction: NH₂N(CH₃)₂(g) → NH₂* + N(CH₃)₂*; crystal: GaN; cover of the other sites: none)", "what_changes": "the face", "here": "(11-20), at two bonded surface atoms (bare Ga and bare N)"}, {"series": "dissociative adsorption, as the crystal changes (reaction: NH₂N(CH₃)₂(g) → NH₂* + N(CH₃)₂*; face: (11-20); cover of the other sites: none; site: two bonded surface atoms)", "what_changes": "the crystal", "here": "GaN, at two bonded surface atoms (bare Ga and bare N)"}], "method": {"slab": "The slab has 5 atomic layers, and was built at the bulk's r²SCAN+rVV10 lattice constants. Its lowest layer is held, as is the underside's ending of H. The top's reconstruction and cover were chosen, and weren't tested against others. For this record DFT relaxed all but the 32 held atoms of the slab's 96 (Ga₄₀N₄₀H₁₆), in a periodic cell of 11.01 by 10.35 Å at 90° (1.14 nm²) that is 25 Å high. Any DFT that went into making the slab beforehand, as for its lattice constants, was done in our DFT code, another plane-wave PAW code.", "dft": "Plane-wave PAW DFT in VASP 6.6.1, with a cutoff of 500 eV, a 2×2 mesh of k-points shifted from Γ by 0.5 and 0.5 of a step, Gaussian smearing of 0.02 eV and a dipole correction. Each gas is one molecule in a box, at the same cutoff. The PAW datasets are VASP's C_GW_new, Ga_d, H_GW and N_GW_new, whose projectors are applied in real space on slabs. Structures were converged on r²SCAN+rVV10's own forces, to 0.03 eV/Å unless a doubt says otherwise, by our optimiser, in which a learned potential only chooses the next point. Each energy is then a single point from a fresh start, with its total moment held at a whole number. Where a closed shell on a slab had orbitals that polarise easily, or a narrow gap, a start with opposed moments was tried too, and a triplet if that won, if the gap was narrow or, in r²SCAN+rVV10, if one atom had filled and empty levels close together. A molecule with a small gap was tried at other total moments. Other methods began from r²SCAN+rVV10's moments, and on a slab kept an open shell's total. The lowest state is given, and that search can miss a lower one. The values in HSE06-D3(BJ), rev-vdW-DF2 and RPBE are such single points on r²SCAN+rVV10's structures, and not those methods' own minima or saddles. RPBE has no dispersion term, so can put a state that dispersion binds, as it does a large adsorbed molecule, far too high. Short launches in RPBE start each run, seed its spins, and print the charges of r²SCAN+rVV10's orbitals, which they then hold still. Their energies and forces, of which VASP can warn, aren't used.", "search": "Paths were searched with the potential PET-MAD (PET-MAD-S 1.6, learned from r²SCAN without spin), with D3(BJ) added. From 2 choices of reacting atoms it relaxed 112 poses with the bonds half made, tried to climb from 16 of them to saddles, and drove the bonds from 10 other starts, and found 14 paths, repeats included. The choices were of these sorts: NH₂ goes to the Ga atom and N(CH₃)₂ to the N atom; NH₂ goes to the N atom and N(CH₃)₂ to the Ga atom. 2 of the lowest paths were then tried in DFT. A path, or another reaction altogether, may exist.", "zero_point_terms": "They are harmonic, from the vibrations of 18 atoms at and around the reacting bonds, with all the others held. Each is for r²SCAN+rVV10's own states, and needn't suit a method whose value is between others. DFT's are from central differences of 0.03 Å, which soften the turning of an X–H, so that a free H₂'s or HF's reads up to about 200i cm⁻¹. "}, "known_errors": ["This sort of step missed our check against measurements. Against 3 measured activation energies of hydrides' and HCl's sticking on Si(001) and Ge(001), with zero-point terms added and the lowest of our mechanisms for each, r²SCAN+rVV10 was off by 0.33 eV on average (98% of their mean size), and too low in each. On the same structures the error was 0.26 eV (77%) in HSE06-D3(BJ), 0.21 eV (62%) in rev-vdW-DF2, 0.19 eV (57%) in RPBE. An apparent activation energy of sticking is only a rough measure of the saddle's energy from the gas. These checks, and any counts of repeated searches, are from calculations in our DFT code, another code. On our DFT code's structures for 81 cases, VASP's barriers and energies differed from that code's by a mean 0.016 eV in r²SCAN+rVV10 (1.4% of their mean size), by 0.009 eV or less in HSE06-D3(BJ) and RPBE (under 1%), and by 0.031 eV in rev-vdW-DF2 (3%). In the 38 quickest of 64 cases that were repeated whole, r²SCAN+rVV10's values differed by a median 0.013 eV (1%). But three of those searches ended with another path or site, and had values up to fourfold, or 1.5 eV, apart.", "In 94 random steps of this kind, a second search with two to four times the tries found a path more than 0.1 eV lower, or one with no barrier, in 6, where barriers averaged 1.0 eV. Six slower ones hadn't ended, and neither search can find a mechanism that wasn't among its routes.", "In our DFT code, a finer k-mesh moved barriers and reaction energies by under 0.01 eV on average (under 1%), and by 0.17 eV at most.", "Energies are electronic ones, extrapolated to no smearing, with no zero-point, thermal or entropy terms and no spin–orbit coupling. They hold for this slab and coverage, and the slab's size wasn't varied for this case."], "reacting_bonds": {"where_the_product's_search_began": "NH₂ goes to the Ga atom and N(CH₃)₂ to the N atom", "bonds_to_form": ["N97–Ga10", "N98–N7"], "bonds_to_break": ["N97–N98"]}, "outcome": "No path for this step was found, so the barrier is unknown. One search ended thus: “The search hadn't ended after 221 DFT calculations.” The product is the lowest that a separate search with the potential found, relaxed by DFT.", "values": [{"quantity": "barrier", "definition": "No path was found.", "eV": null}, {"quantity": "adsorption energy", "definition": "The energy of the adsorbed complex less that of the reactants apart. It's negative where the gas binds, before it reacts. Only places near the reacting sites were searched.", "eV": {"r²SCAN+rVV10": -1.94, "HSE06-D3(BJ)": -1.93, "rev-vdW-DF2": -1.73, "RPBE": -0.82}, "agreement": "The slab's 3 methods with dispersion agree on the sign, and span 0.21 eV, or 11% of r²SCAN+rVV10's value. RPBE, without dispersion, has the same sign as r²SCAN+rVV10.", "zero_point_term_to_add_eV": {"r²SCAN+rVV10": 0.08}}, {"quantity": "reaction energy", "definition": "The energy of the surface after the step less that of the reactants apart. It's negative where the step releases energy.", "eV": {"r²SCAN+rVV10": -1.74, "HSE06-D3(BJ)": -1.67, "rev-vdW-DF2": -1.49, "RPBE": -0.31}, "agreement": "The slab's 3 methods with dispersion agree on the sign, and span 0.25 eV, or 14% of r²SCAN+rVV10's value. RPBE, without dispersion, has the same sign as r²SCAN+rVV10.", "zero_point_term_to_add_eV": {"r²SCAN+rVV10": -0.01}}], "notes": ["HSE06-D3(BJ)'s exact exchange is on VASP's coarser grid (PRECFOCK = Fast). "], "states": {"about": "All of these are r²SCAN+rVV10's, unless a key names another method. An atom's number is its place in the cell, and a bonded neighbour is any atom within about 1.3 times the sum of the covalent radii, which at a saddle can be a mere contact. Energies count from the surface before the step, with any arriving gas far away. A slab's gap and edges are those of the whole thin slab at its k-points, surface states and underside included, so they aren't the material's own. Those points omit Γ, so they can overstate even the slab's gap, and serve only to compare states. Where a molecule has no bound empty level, its LUMO is a state of its box. The dipole is the whole cell's, and is positive where its positive end is on top. Bader's charges are from VASP's smooth valence density, in basins that critic2 found, and in tests lay up to 0.23 e from those of our DFT code (about 6% of Si's, and 10% of H's). ", "in_order": [{"state": "the surface before the step", "is": "a minimum", "bonded_neighbours_Å": {"N7": "Ga5 1.84, Ga10 1.86, Ga25 1.92", "Ga10": "N12 1.84, N7 1.86, N24 1.92"}, "bader_charges_e": {"N7": -1.52, "Ga10": 1.51}, "gap_eV": {"r²SCAN+rVV10": 3.08, "HSE06-D3(BJ)": 3.94}, "band_edges_from_the_vacuum_eV": {"r²SCAN+rVV10": {"highest_filled": -6.2, "lowest_empty": -3.12}, "HSE06-D3(BJ)": {"highest_filled": -6.65, "lowest_empty": -2.7}}, "dipole_e_Å": 0.04}, {"state": "the arriving gas", "is": "a molecule of C₂H₈N₂", "lengths_Å": {"N97–N98": 1.43}, "bonded_neighbours_Å": {"N97": "H107 1.02, H108 1.03, N98 1.43", "N98": "N97 1.43, C99 1.45, C103 1.45"}, "bader_charges_e": {"N97": -0.8, "N98": -0.75}, "homo_lumo_gap_eV": {"r²SCAN+rVV10": 5.08, "HSE06-D3(BJ)": 5.55}}, {"state": "the adsorbed complex", "is": "a minimum off the path, the lowest that was found with the gas whole, which may lie at another site", "energy_eV": -1.94, "lengths_Å": {"N97–N98": 1.46, "N97–Ga10": 2.05, "H107–N8": 1.95}, "bonded_neighbours_Å": {"N8": "Ga6 1.85, Ga9 1.87, Ga26 1.95", "Ga10": "N12 1.88, N7 1.90, N24 1.99, N97 2.05", "N97": "H108 1.03, H107 1.04, N98 1.46, Ga10 2.05", "N98": "C103 1.46, C99 1.46, N97 1.46", "H107": "N97 1.04"}, "bader_charges_e": {"N8": -1.54, "Ga10": 1.61, "N97": -0.98, "N98": -0.73, "H107": 0.51, "sum over the atoms from the gas": 0.12}, "gap_eV": {"r²SCAN+rVV10": 2.71, "HSE06-D3(BJ)": 3.66}, "dipole_e_Å": 0.43}, {"state": "the surface after the step", "is": "a minimum", "energy_eV": -1.74, "lengths_Å": {"N97–Ga10": 1.87, "N98–N7": 1.49, "N97–N98": 3.62}, "bonded_neighbours_Å": {"N7": "N98 1.49, Ga5 1.93, Ga25 1.96, Ga10 2.12", "Ga10": "N97 1.87, N12 1.88, N24 2.02, N7 2.12", "N97": "H107 1.02, H108 1.02, Ga10 1.87", "N98": "C103 1.46, C99 1.47, N7 1.49"}, "bader_charges_e": {"N7": -1.06, "Ga10": 1.62, "N97": -1.38, "N98": -0.79, "sum over the atoms from the gas": -0.5}, "gap_eV": {"r²SCAN+rVV10": 2.76, "HSE06-D3(BJ)": 3.69}, "band_edges_from_the_vacuum_eV": {"r²SCAN+rVV10": {"highest_filled": -5.39, "lowest_empty": -2.63}, "HSE06-D3(BJ)": {"highest_filled": -5.93, "lowest_empty": -2.24}}, "dipole_e_Å": 0.31}]}, "structures": {"about": "Positions in Å of the reacting groups and the atoms that hold them, with the vacuum along +z. The slab is periodic in its plane, so two bonded atoms may be printed a cell apart. The minima and saddles are r²SCAN+rVV10's.", "the surface before the step": "Ga5 4.77 2.73 13.47; N7 4.57 4.55 13.68; Ga10 6.24 5.32 13.47; N12 6.44 7.13 13.68; N24 7.33 4.56 12.08; Ga25 3.65 5.19 12.12", "the surface after the step": "Ga5 4.75 2.68 13.42; N7 4.44 4.57 13.68; Ga10 6.43 5.28 13.86; N12 6.42 7.15 13.68; N24 7.28 4.57 12.17; Ga25 3.64 5.23 12.02; N97 6.93 4.54 15.50; N98 3.40 4.76 14.74; C99 3.43 3.61 15.64; H100 2.69 3.75 16.44; H101 3.08 2.71 15.09; H102 4.43 3.46 16.08; C103 3.66 5.98 15.50; H104 2.96 6.01 16.35; H105 4.69 6.04 15.87; H106 3.38 6.86 14.90; H107 7.77 4.98 15.87; H108 7.14 3.55 15.39"}, "run_times": ["relaxations with the learned potential PET-MAD and D3(BJ) (96 atoms): 31 s on 8 vCPUs (Intel Xeon).", "search for the step's paths with the learned potential PET-MAD and D3(BJ) (108 atoms): 3,734 s on 16 vCPUs (AMD EPYC).", "r²SCAN+rVV10 relaxation in VASP, with the learned potential PET-MAD choosing the steps, 5 runs (96 to 108 atoms): 854 to 1,340 s each on 32 vCPUs (AMD EPYC, Intel Xeon).", "r²SCAN+rVV10 single point in VASP, after a rough start in RPBE, 5 runs (96 to 108 atoms): 496 to 756 s each on 32 vCPUs (AMD EPYC).", "r²SCAN+rVV10 relaxation of a molecule in VASP, with the learned potential PET-MAD choosing the steps (12 atoms): 266 s on 8 vCPUs (AMD EPYC).", "r²SCAN+rVV10 single point of a molecule in VASP, after a rough start in RPBE (12 atoms): 103 s on 8 vCPUs (AMD EPYC).", "r²SCAN+rVV10 search for saddles and their ends in VASP, with the learned potential PET-MAD choosing the steps (108 atoms): 86,624 s on 32 vCPUs (Intel Xeon).", "search for the lowest product with the learned potential PET-MAD and D3(BJ) (108 atoms): 436 s on 16 vCPUs (AMD EPYC).", "rev-vdW-DF2 single point of a molecule in VASP, after a rough start in RPBE (12 atoms): 57 s on 8 vCPUs (AMD EPYC).", "RPBE single point of a molecule in VASP, after a rough start in RPBE (12 atoms): 34 s on 8 vCPUs (AMD EPYC).", "HSE06-D3(BJ) single point of a molecule in VASP, after a rough start in RPBE (12 atoms): 45 s on 8 vCPUs (AMD EPYC).", "rev-vdW-DF2 single point in VASP, after a rough start in RPBE, 3 runs (96 to 108 atoms): 407 to 441 s each on 32 vCPUs (AMD EPYC).", "RPBE single point in VASP, after a rough start in RPBE, 3 runs (96 to 108 atoms): 197 to 327 s each on 32 vCPUs (AMD EPYC, Intel Xeon).", "HSE06-D3(BJ) single point in VASP, after a rough start in RPBE, 3 runs (96 to 108 atoms): 4,140 to 5,688 s each on 32 vCPUs (AMD EPYC).", "r²SCAN+rVV10 force constants by finite differences in VASP, 3 runs (96 to 108 atoms): 7,113 to 22,014 s each on 32 vCPUs (AMD EPYC, Intel Xeon).", "r²SCAN+rVV10 force constants by finite differences in VASP (12 atoms): 2,396 s on 8 vCPUs (AMD EPYC)."]}